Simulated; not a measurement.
{"step": "Al(acac)* → Al* + acac*", "abbreviations": {"acac": "acetylacetonate, C5H7O2"}, "face": "Ir(111)", "about": "Part of a network of reactions for the thermal atomic layer deposition of Ir on itself. The slab was cut from the crystal at rev-vdW-DF2's lattice (a = 3.859 Å), and is 11.1 Å thick, with its lowest 67% of atoms held. In rev-vdW-DF2's tests of this slab with Cl, CO and an adatom, a finer k-mesh than the energies' moved an energy of adsorption by up to 0.02 eV (1.0%), a wider cell (where the site was the same) by 0.05 eV (2.3%), and more held layers by 0.06 eV (2.9%), where the percentages are of those energies' mean size.", "method": "Plane-wave PAW DFT in our DFT code. rev-vdW-DF2 made the structures and vibrations, from starts that learned potentials proposed, and r²SCAN+rVV10, optB88-vdW and RPBE are single points on those structures. optB88-vdW is close kin to rev-vdW-DF2, so their agreement shows little, and RPBE has no dispersion, so it binds large fragments too weakly. A star marks what is adsorbed. Each fragment is alone in its cell on a clean face, where a film that grows is crowded and rough. Energies are electronic, with no zero-point energy unless they say so. The slab is Ir96, with its lowest 64 atoms held, in a cell of 1.03 nm² by 30 Å, with a dipole correction. Its k-mesh is 2×2 shifted for structures and 3×3 shifted for energies, which are extrapolated from a Gaussian smearing of 0.2 eV. Each energy had a search for lower electronic states. rev-vdW-DF2's also tested for a magnet, and the other methods have spin only where it found one. Wavenumbers are with the slab held still, so by the reduced mass the stretch of a bond to one of its atoms is too low, by up to about half where that atom is much the lighter. Reactants and products are each at their lowest found, and apart, from runs that aren't among those timed here. Atoms count as bonded within 1.22 times the sum of their covalent radii plus 0.1 Å, and hollows of different stacking aren't told apart.", "search": "The learned potential PET-MAD began 32 scans, and refined the lowest, which it also tried at 24 other places. Another learned potential climbed from 32 copies of the lowest tops. DFT tried 3 of the lowest paths, and a lower one may exist. Moves between sites and conformers are taken to be faster than the step. One calculator jumped between all these structures, which is the likely cause of any warning on its trajectory's energy.", "known_errors": ["Against 15 barriers of small molecules on Ru, Rh, Ir and NiAl, derived from measurements (three are those of functionals that match molecular beams, one of them RPBE), the mean absolute error was 0.41 eV (46% of the mean size) in rev-vdW-DF2, 0.50 (55%) in r²SCAN+rVV10, 0.35 (39%) in optB88-vdW and 0.16 (18%) in RPBE. On average rev-vdW-DF2 put the 7 from the gas 0.56 eV (77%) too low, the 5 splittings on the surface 0.29 eV (31%) too low and the 3 recombinations 0.28 eV (22%) too high. In rev-vdW-DF2, 29 differences between them of over 0.2 eV (0.87 on average) were 58% off, and 86% had the right sign. So rev-vdW-DF2 missed our pass mark (0.2 eV and 25%, with differences under 50% off and 85% right in sign). RPBE met it. Trends between faces are barely tested. No measured case had a halogen, a precursor or a large ligand, or was on Mo or a silicide.", "In all 26 whole reactions that were checked against tabulated enthalpies (of metal halides, carbonyls and RuO₄), all four methods put the way from the gaseous precursor to the film too far uphill, by a mean 1.6 to 1.9 eV a molecule (47% to 57% of the mean size). Their spread doesn't show this error, and how it's shared among the steps is unknown.", "A random 162 steps were searched again on PET-MAD alone, about three times as hard and from another seed. In rev-vdW-DF2 its top was over 0.1 eV lower (about 14% of a typical barrier) in 24, and that much higher in 11. Only 10 of the lower ones were converged saddles that lead to the products, and those were at most 0.5 eV lower.", "As a test of the program alone, VASP made r²SCAN+rVV10 single points on the same structures for 1099 steps of smaller fragments without spin. Its barriers differed from our DFT code's by a mean 0.004 eV (0.6% of their mean size), and by at most 0.03."], "outcome": "The top is a saddle that was converged on DFT's forces, with a negative curvature along its mode. DFT relaxations from its two sides gave the structures before and after it. Those could stop at 0.05 eV/Å, so either may be a shelf and no true minimum. It's the highest point of a path of several stages, not all of which DFT followed.", "top_above_the_reactants_eV": {"rev-vdW-DF2": 1.98, "r²SCAN+rVV10": 2.06, "optB88-vdW": 2.15, "RPBE": 2.94, "range": "0.96 eV, 42% of their mean size (0.17 eV without RPBE)"}, "reaction_energy_eV": {"rev-vdW-DF2": 1.48, "r²SCAN+rVV10": 1.45, "optB88-vdW": 1.68, "RPBE": 2.43, "range": "0.98 eV, 56% of their mean size (0.23 eV without RPBE)", "signs": "agree"}, "rates": {"about": "By transition-state theory, at kT/h over the highest in free energy of the top and the two sides, with no tunnelling, diffusion or count of equivalent paths. Where two fragments meet, a constant is per site, and is to be multiplied by both coverages. The adsorbate's atoms vibrate harmonically on a rigid slab, with imaginary modes and those under 50 cm⁻¹ raised to that, which understates the entropy of what is loosely bound.", "°C": [200, 300, 400], "forward": {"rev-vdW-DF2_zero_point_change_to_the_top_eV": -0.07, "rev-vdW-DF2_prefactor_over_the_top_at_300_°C_per_s": "1.2e+11", "log10_rate_constant_per_s": {"rev-vdW-DF2": [-9.3, -5.7, -3.2], "r²SCAN+rVV10": [-10.1, -6.4, -3.8], "optB88-vdW": [-11.0, -7.2, -4.4], "RPBE": [-19.5, -14.2, -10.4], "range": [10.2, 8.5, 7.2], "range_without_RPBE": [1.7, 1.5, 1.2]}}, "backward": {"rev-vdW-DF2_zero_point_change_to_the_top_eV": -0.02, "rev-vdW-DF2_prefactor_over_the_top_at_300_°C_per_s": "6.7e+12", "log10_rate_constant_per_s": {"rev-vdW-DF2": [7.7, 8.7, 9.3], "r²SCAN+rVV10": [6.5, 7.6, 8.4], "optB88-vdW": [8.1, 8.9, 9.5], "RPBE": [7.6, 8.6, 9.2], "range": [1.6, 1.3, 1.1], "range_without_RPBE": [1.6, 1.3, 1.1]}}}, "in_rev-vdW-DF2": {"apart": {"Al(acac)*": "Al to 3 Ir", "Al*": "Al to 3 Ir", "acac*": "O to 1 Ir (×2); C to 1 Ir (×2)"}, "along_the_path": {"before": {"eV_against_the_top_on_the_structures_mesh": -0.4, "parting_Al1–O7_Å": 1.83, "bonded": "Al to 3 Ir; C to 1 Ir (×2); O to 1 Ir (×2)"}, "top": {"eV_against_the_top_on_the_structures_mesh": 0.0, "parting_Al1–O7_Å": 2.67, "bonded": "Al to 4 Ir; C to 1 Ir (×2); O to 1 Ir (×2)"}, "after": {"eV_against_the_top_on_the_structures_mesh": -0.21, "parting_Al1–O7_Å": 3.49, "bonded": "Al to 3 Ir; C to 1 Ir (×2); O to 1 Ir (×2)"}}, "at_the_top": {"bonds_to_the_slab_Å": {"Al1–Ir(s)": [2.42, 2.43, 3.06, 3.07], "C6–Ir(s)": [2.22], "O7–Ir(s)": [2.05], "C8–Ir(s)": [2.1], "O15–Ir(s)": [2.14]}, "own_bonds_Å": {"C2–C6": 1.52, "C6–O7": 1.39, "C6–C8": 1.55, "C8–C10": 1.49, "C10–C11": 1.5, "C10–O15": 1.25}, "bader_charge_e": 0.58, "bader_charges_e": {"Al1": 1.25, "C2": 0.03, "C6": 0.46, "O7": -1.02, "C8": -0.12, "C10": 0.85, "C11": 0.01, "O15": -1.06}, "work_function_eV": {"clean": 5.75, "with_it": 4.25}, "d_band_centre_of_the_bonded_atoms_when_clean_eV": -2.13, "largest_move_of_a_slab_atom_Å": 0.17, "wavenumbers_cm-1": "114i 50 111 120 134 156 200 213 219 235 245 279 294 335 373 424 553 559 618 670 761 850 882 946 979 990 1010 1083 1099 1164 1261 1329 1338 1399 1408 1414 1425 1523 2900 2941 2967 2995 2998 3033 3057", "structure_Å": "Al1 0.00 0.00 1.99; C2 -4.55 1.09 3.22; H3 -4.73 0.02 3.08; H4 -5.52 1.61 3.26; H5 -4.03 1.23 4.18; C6 -3.71 1.64 2.08; O7 -2.48 0.98 2.00; C8 -3.46 3.17 2.08; H9 -4.30 3.67 2.59; C10 -2.18 3.54 2.74; C11 -2.22 3.90 4.20; H12 -2.78 3.15 4.77; H13 -2.77 4.86 4.30; H14 -1.21 4.02 4.60; O15 -1.06 3.59 2.18; Ir(s) -0.72 -1.22 0.02; Ir(s) -2.03 1.15 0.01; Ir(s) 2.06 -1.15 0.03; Ir(s) 0.73 1.26 0.04; Ir(s) -4.74 1.24 0.16; Ir(s) -3.45 3.62 0.03; Ir(s) -0.70 3.60 0.07"}}, "run_times": ["a search for a fragment's poses with the learned potential PET-MAD (111 atoms): 923 s on 16 vCPUs (AMD EPYC).", "a search for a step's saddles with the learned potential PET-MAD (111 atoms): 4,016 s on 16 vCPUs (Intel Xeon).", "rev-vdW-DF2 search for a saddle and its ends in our DFT code, with the learned potential PET-MAD choosing the steps, 2 runs (111 atoms): 1,023 to 2,329 s each on 16 vCPUs (AMD EPYC, Intel Xeon).", "rev-vdW-DF2 relaxation of a slab in our DFT code (96 atoms): 58 s on 16 vCPUs (AMD EPYC).", "rev-vdW-DF2 single point on a slab in our DFT code, with a search for lower electronic states, 3 runs (96 to 111 atoms): 37 to 574 s each on 16 vCPUs (AMD EPYC).", "r²SCAN+rVV10 single point on a slab in our DFT code, with a search for lower electronic states, 2 runs (96 to 111 atoms): 276 to 308 s each on 16 vCPUs (AMD EPYC).", "optB88-vdW single point on a slab in our DFT code, with a search for lower electronic states, 2 runs (96 to 111 atoms): 70 to 97 s each on 16 vCPUs (AMD EPYC).", "RPBE single point on a slab in our DFT code, with a search for lower electronic states, 2 runs (96 to 111 atoms): 52 to 70 s each on 16 vCPUs (AMD EPYC).", "searches for saddles and their ends with a learned potential, and not DFT (111 atoms): 19 s on one shared H100.", "rev-vdW-DF2 force constants of an adsorbate by finite differences in our DFT code, 3 runs (111 atoms): 685 to 892 s each on 16 vCPUs (AMD EPYC)."]}